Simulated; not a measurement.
{"formula": "CuZn2Ga8", "space_group": "C2/m", "property": "electric field gradients and quadrupole couplings", "method": {"name": "r²SCAN", "program": "dft", "known_error": "In our tests on 74 crystals, 83 quadrupole couplings of various elements lay typically 10% from the measured ones, and within 25% four times in five, though small ones can be far off."}, "notes": ["The gradients are for atoms at rest. Vzz is the tensor's principal value of largest size. A coupling is the size of eQVzz/h, for the isotope's tabulated quadrupole moment Q (Stone, IAEA, INDC(NDS)-0833, 2021). A site's number counts its element's sites in the structure's order."], "caution": "Some of these results are doubtful; see the notes after them.", "values": {"sites": {"Cu": {"Vzz_1e21_V_per_m2": -0.8, "asymmetry": 0.27, "Vzz_axis": "at 48° to its shortest bond (to Ga)", "isotope": "63Cu", "quadrupole_coupling_size_MHz": 4.24, "highest_NQR_line_MHz": 2.14}, "Zn": {"Vzz_1e21_V_per_m2": 4.41, "asymmetry": 0.39, "isotope": "67Zn", "quadrupole_coupling_size_MHz": 13.0, "highest_NQR_line_MHz": 3.8}, "Ga1": {"Vzz_1e21_V_per_m2": -5.95, "asymmetry": 0.71, "isotope": "69Ga", "quadrupole_coupling_size_MHz": 24.6, "highest_NQR_line_MHz": 13.3}, "Ga2": {"Vzz_1e21_V_per_m2": -5.6, "asymmetry": 0.03, "isotope": "69Ga", "quadrupole_coupling_size_MHz": 23.2, "highest_NQR_line_MHz": 11.6}, "Ga3": {"Vzz_1e21_V_per_m2": 2.89, "asymmetry": 0.67, "isotope": "69Ga", "quadrupole_coupling_size_MHz": 12.0, "highest_NQR_line_MHz": 6.41}}}, "structure": {"cell": {"a": 10.54, "b": 8.078, "c": 4.633, "beta": 101.72}, "sites": [["Cu", "2a", 0, 0, 0], ["Zn", "4i", 0.1223, 0, 0.5447], ["Ga", "4i", 0.2419, 0, 0.1146], ["Ga", "4i", 0.3731, 0, 0.6797], ["Ga", "8j", 0.0686, 0.2802, 0.7899]], "relaxed_in": "r²SCAN", "starting_structure": "a calculated one from the Alexandria database"}, "ground_state": {"method": "r²SCAN", "program": "dft", "energy_above_hull_meV_per_atom": 94, "magnetic_order": "none"}, "notes_on_the_results": {"notes": ["At Cu, a coarser mesh of k-points changes the gradient by 6%.", "By Löwdin's projections, Cu's d orbitals hold 9.71 electrons, and dxy + dx²−y² − (dxz + dyz)/2 − dz² is −0.01, with z along the axis of Vzz. These counts move charge from anions to cations, so they compare only between sites with like neighbours, and to about 0.03 electron. A positive imbalance makes Vzz more positive, but uneven p orbitals, which aren't counted, often outweigh it.", "At Zn, Ga1, Ga2 and Ga3, a coarser mesh of k-points may change the gradient by up to a quarter, or by 0.04 × 10²¹ V/m² where it is small."]}, "run_times": {"this_property": ["r²SCAN single point with electric field gradients, 2 runs (11 atoms): 9 s (432 k-points) and 33 s (1,008 k-points) on 16 vCPUs.", "r²SCAN single point (11 atoms, 432 k-points): 23 s on 16 vCPUs (Intel Xeon).", "Together these used 17 vCPU-minutes."]}}